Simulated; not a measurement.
{"formula": "RhSF", "space_group": "P3m1", "property": "point defect", "of": {"defect": "S vacancy"}, "method": {"name": "DD-RSH-CAM supercell at one k-point, with the atoms held where r²SCAN+rVV10 left them after a search in PBEsol, and corrected for its size", "program": "VASP 6.6.1, with our DFT code for the band gap and the permittivities, and pydefect 0.10.1 for the correction", "known_error": "Seven anion vacancies' levels were 0.2 eV from measured ones on average."}, "notes": ["Charges from +2 to −4 were calculated, in a supercell of 54 atoms whose images lie 9.8 Å apart. There, at one mean-value k-point, away from Γ, VASP relaxed 17 defect structures with PBEsol, and then, with r²SCAN+rVV10, the best at each charge that the defect held. A relaxation stops, often at its first step in the second functional, once it is predicted to gain under 4 meV more in the first or 8 meV in the second, and that gain is counted. One that runs out of steps may have up to 50 meV left. The size correction (after Kumagai and Oba) uses a static permittivity of 5.0 to 17.5 by axis.", "VASP then ran DD-RSH-CAM on four of the defect's structures and on the perfect cell, with the atoms held. Those are the states that were stable in r²SCAN or might become so, and the hybrid hasn't tested any other charge. The valence-band top is the perfect cell's highest level, moved by r²SCAN's step from its k-point to the true top, and the gap of 2.4 eV is DD-RSH-CAM's by our DFT code. DD-RSH-CAM's share of exact exchange falls from 100% at short range to 11% at long range, which is the inverse of the crystal's electronic permittivity, and is half way between at 0.4 Å. Where a band edge is made of d levels whose shell isn't full, DD-RSH-CAM's gap can be far too wide: by 1 to 3 eV in the monoxides from MnO to NiO (Liu et al., 2020, J. Phys.: Condens. Matter 32, 015502). In our tests it is 0.7 eV too wide in TiO₂, whose shell is empty, and in LiCoO₂, whose cobalt has no moment, it is 6.5 eV where HSE06 gives 4.2.", "Each charge's spin was chosen at a k-point that splits degenerate levels, and in PBEsol unless another came close there, so a higher one may be the true one.", "The remaining notes are on the crystal's structure and ground state.", "In our tests on compounds of Rh, Ir, Pd, Pt or Au with oxygen or a halogen, the gap in r²SCAN+rVV10 was typically 30 to 50% narrower than HSE06's, which may itself be too wide."], "caution": "Some of these results are doubtful; see the notes after them.", "values": {"host_band_gap_eV": 2.38, "stable_charges": [0, -1, -2], "further_charges_may_be_stable": true, "transition_levels": [{"charges": "0/-1", "above_valence_band_eV": 0.53, "below_conduction_band_eV": 1.85}, {"charges": "-1/-2", "above_valence_band_eV": 2.34, "below_conduction_band_eV": 0.04}]}, "structure": {"cell": {"a": 3.276, "c": 4.817}, "sites": [["Rh", "1a", 0, 0, 0], ["S", "1b", "1/3", "2/3", 0.2467], ["F", "1c", "2/3", "1/3", 0.7524]], "relaxed_in": "r²SCAN+rVV10", "starting_structure": "a guess, made by putting other elements into another crystal's structure, and relaxing or resizing it with learned potentials"}, "ground_state": {"method": "r²SCAN+rVV10", "program": "our DFT code", "energy_above_hull_meV_per_atom": 0, "magnetic_order": "none"}, "notes_on_the_results": {"notes": ["As the Fermi level rises through the gap, the defect's charge goes from 0 to −1, then −2. (0/−1) lies 0.53 eV above the valence-band top and 1.85 eV below the conduction-band bottom. (−1/−2) lies 2.34 eV above the valence-band top and 0.04 eV below the conduction-band bottom. No positive state was found to be stable in the gap.", "Counting from the valence-band top, the study from r²SCAN+rVV10's energies, in HSE06's gap of 2.0 eV, has (0/−1) at 1.03 eV; (−1/−2) at 1.62 eV. That puts (0/−1) 1.01 eV and (−1/−2) 0.43 eV below HSE06's conduction-band bottom.", "At a charge of 0, its 3 nearest Rh (at first 2.23 Å away) move about 0.05 Å inwards. At a charge of −1, with one unpaired electron and 88% of the atoms' spin on three Rh, its 3 nearest Rh (at first 2.23 Å away) move about 0.05 Å inwards. At a charge of −2, with two unpaired electrons and 87% of the atoms' spin on three Rh, its 3 nearest Rh (at first 2.23 Å away) move about 0.05 Å inwards.", "At a charge of −1, DD-RSH-CAM leaves a force of 0.7 eV/Å, net of any in the perfect cell, on an atom, so that state might gain up to some tenths of an eV by relaxing.", "That near the conduction-band bottom, and at so high a charge, (−1/−2) may not lie in the gap at all, given the error of the correction for the cell's size.", "The study in r²SCAN has these doubts, which the hybrid hasn't tested. With the Fermi level at the valence-band top, F on S's site and a distant vacancy of F together cost 0.7 eV less, so there this vacancy may turn into such a pair."]}, "run_times": {"this_property": ["Our DFT code, r²SCAN DFPT permittivity and Born charges with their ground state (3 atoms, 384 k-points, further k-points of its own for the field's response): 7 s on 4 vCPUs (AMD EPYC).", "Our DFT code, RPA@r²SCAN dielectric matrix at one q-point with its ground state (3 atoms, 18 k-points, 402 empty bands, 150 eV screening cutoff): 9 s on 4 vCPUs (Intel Xeon).", "Our DFT code, DD-RSH-CAM single point (3 atoms, 384 k-points): 12 s on 16 vCPUs (Intel Xeon).", "Our DFT code, DD-RSH-CAM's screened stand-in single point with band energies (3 atoms, 384 k-points, bands at 3 k-points): 46 s on 16 vCPUs (Intel Xeon).", "Our DFT code, r²SCAN single point, 2 runs (3 atoms): 3 s (972 k-points) and 4 s (240 k-points) on 4 vCPUs.", "Our DFT code, r²SCAN single point with band energies, 3 runs (3 atoms, 240 k-points): from 3 s (bands at 17 k-points) to 6 s (bands at 193 k-points) on 4 vCPUs (AMD EPYC), summing to 13 s.", "Our DFT code, HSE06 single point with band energies (3 atoms, 384 k-points, bands at 3 k-points): 14 s on 16 vCPUs (Intel Xeon).", "Our DFT code, r²SCAN single point with band energies (3 atoms, 450 k-points, bands at 4 k-points): 7 s on 4 vCPUs (Intel Xeon).", "Our DFT code, r²SCAN DFPT Γ-point phonons, permittivity and Born charges with their ground state (3 atoms, 384 k-points, further k-points of its own for the field's response): 19 s on 4 vCPUs (Intel Xeon).", "pydefect, finite-size charge corrections, 22 runs: 1 to 3 s each on 4 vCPUs, summing to 49 s.", "Its runs, timed or not, include those on the perfect crystal, and the semilocal search for the defect's structures."]}}